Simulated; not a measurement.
{"formula": "LaCoGeSi2", "space_group": "I4mm", "property": "Bader charges", "method": {"name": "r²SCAN, with Bader's analysis of the density", "program": "our DFT code", "known_error": "In our tests on over 100 crystals, our DFT code's and VASP's mean charges of an element differed by 0.01 e in the median, and by about 0.3 e at most, in perchlorates, where our DFT code's match a calculation with all the electrons."}, "notes": ["A Bader charge is not an oxidation state: in a salt it's usually smaller, and in an alloy it also counts how the atoms share the space.", "Our own script averages the atoms' charges, and gives any maximum of the density on a bond between two like atoms of a non-metal or metalloid to those atoms.", "Electrons between the atoms, as in an electride, count as an atom's unless the density has a maximum there.", "The remaining notes are on the crystal's structure and ground state.", "r²SCAN puts the magnetic metals Cr, Fe and Co too low in energy beside many of their compounds, so one that has been made can seem unstable, most of all where that element is among its competing phases."], "values": {"mean_charges_e": {"La": 1.49, "Co": -0.77, "Ge": -0.64, "Si": -0.04}, "mean_basin_volumes_Å3": {"La": 20.1, "Co": 14.8, "Ge": 19.3, "Si": 16.3}}, "structure": {"cell": {"a": 4.207, "c": 9.795}, "sites": [["La", "2a", 0, 0, 0], ["Co", "2a", 0, 0, 0.334], ["Ge", "2a", 0, 0, 0.5742], ["Si", "4b", 0, 0.5, 0.244]], "relaxed_in": "r²SCAN", "starting_structure": "a calculated one from the Open Quantum Materials Database"}, "ground_state": {"method": "r²SCAN", "program": "our DFT code", "energy_above_hull_meV_per_atom": 44, "magnetic_order": "none"}, "run_times": {"this_property": ["Our DFT code, r²SCAN single point with Bader charges (5 atoms, 1,125 k-points): 25 s on 4 vCPUs (AMD EPYC)."]}}